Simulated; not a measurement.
{"film": "amorphous In–Ga–Zn oxide (In:Ga:Zn = 3:2:1)", "defect": "one added H", "method": "Plane-wave PAW DFT in VASP 6.6.1, with the potentials In_d, Ga_d_GW, Zn, O and H, at 450 eV, in a periodic amorphous cell of about 72 metal atoms, made self-consistent at the one k-point (¼, ¼, ¼). Each run begins with a rough one in PBEsol, which in a charged cell gives a BRMIX warning, as it starts from neutral atoms. Every run is a single point at a structure that r²SCAN relaxed in our DFT code, in a cell that a learned potential had quenched. A defect's structure is a minimum from a search about one site. It needn't be the lowest there, nor its charge the stable one. The cell has one defect for about 100 O, and a uniform background cancels any charge. Its O are matched to the perfect film's by the least movement, which also names any vacant site, and a distance from the defect is from the nearest of that site and its H. r²SCAN and LAK are meta-GGAs, and HSE06 is a screened hybrid. A quadrupole coupling, as NMR sees it, is C_Q = eQV_zz/h, where V_zz is the largest principal value in size of the electric field gradient at the nucleus, with the atoms at rest and no spin. η is that tensor's asymmetry, from 0 to 1, and near 1 the sign of C_Q means little. Q is 2.85783 for ²H, −25.58 for ¹⁷O, 772 for ¹¹⁵In, 107 for ⁷¹Ga and 122 for ⁶⁷Zn, in mb (Pyykkö, Mol. Phys. 116, 1328, 2018), the last good to 8%. The cores are frozen, so their polarisation is left out. The atoms described are any H, any hydroxyl's O, the nearest metal to any H on metal and, where electrons are trapped, the nearby metal or pair of metals whose spheres gain most s electrons in r²SCAN. Beside an H, those must also match the metals that hold the electrons in our DFT code. If that leaves no O or no metal, the most changed one is added, which is that within 4 Å whose 1s level the defect moves most, up or down. In, Ga and Zn count as bonded to O within 2.65, 2.35 and 2.5 Å, and to H within 2.45, 2.2 and 2.25, and H to O within 1.3.", "film's_making": "The film is modelled by 8 cubic, periodic and stoichiometric cells of 174 atoms, with no surface and no hydrogen of their own. A learned potential cooled each from a melt, at 10 K/ps from 1,900 to 700 K, at no pressure. r²SCAN relaxed the cells to zero pressure, though a cube keeps a shear stress of about 1 GPa, and aged them: it put a vacancy (neutral, and +2) or a proton at each O, or a hydride beside each metal atom, relaxed, undid that and relaxed again, and kept any form that was over 0.04 eV lower with no O–O or metal–metal bond. A wider search can still find lower ones. A sputtered or ALD film isn't made so, and its structure may differ.", "known_errors": "Against PySCF's r²SCAN with all electrons in 11 small molecules, the gradients at In, Ga and Zn were on average 10 to 12% too small with the usual potentials, and 2 to 4% with semicore ones, which free the next s and p shells. With either they were about 4% too small at O, and 3% too large at H. In four cells of amorphous InGaZnO₄, semicore potentials raised In's by 10%, Ga's by 9% and Zn's by 4%. No value here is corrected for that. In five defects' cells with the usual potentials, a cutoff of 600 eV or four k-points moved an element's in r²SCAN by under 1% on average. No larger cell was tried, and no second code has repeated a film.", "lab_check": "Against seven measured couplings of Zn, Ga and O in crystalline oxides and hydroxides, r²SCAN's median miss was 20%, which misses our bar of 15%, LAK's 20% and HSE06's 18%. r²SCAN's were 20 to 26% too small at three Ga, 43% at the one Zn, and up to 17% too large at three O. With semicore potentials, which we tried afterwards, its median miss was 18%. We found none at In or H, or in a film.", "series": "Quadrupole couplings: added H atoms in amorphous In–Ga–Zn oxide (In:Ga:Zn = 3:2:1)", "cell": {"name": "cell 1, site 94", "atoms_with_no_defect": "In36 Ga24 Zn12 O102", "side_Å": 13.07, "film's_density_g/cm³": 6.15}, "charge": "−1", "hydrogen_is": "a hydroxyl", "atoms_within_4_Å_of_the_defect_or_described_below,_by_their_numbers_in_this_cell,_xyz_in_Å": "H 174: 0.00 0.00 0.00; O 87: 0.67 -0.72 -0.02; O 121: -1.07 1.35 0.40; In 16: 2.46 -0.02 0.70; O 168: -1.81 -1.57 1.17; In 24: 0.00 -2.68 0.57; In 31: -0.02 1.81 2.31; In 23: -2.94 -0.07 -0.09; Ga 58: -1.15 2.92 -0.50; O 131: 2.03 1.69 1.84; O 167: -0.35 0.12 3.42; O 94: 1.54 -0.06 -3.11; Ga 42: -1.81 -0.86 2.88; O 84: -1.06 0.67 -3.29; O 96: 0.36 -3.16 -1.53; O 90: 3.18 1.41 -0.96; O 145: -2.91 -1.71 -1.40; In 5: 0.97 -1.99 -3.03; O 147: 0.41 -2.78 2.72; In 17: -4.96 0.10 1.88", "about_this_form": ["In r²SCAN this form's highest filled level lies over the conduction edge or within 0.3 eV of it, so in a larger cell the band may take its electrons.", "Its H is bonded as at charge +1, and metals nearby trap the two further electrons. Except in Ga-rich films with no In, such forms nearly always lie over their site's form at +1 in HSE06, even with the Fermi level at the conduction edge."], "nuclei": [{"nucleus": "²H of atom 174", "is": "a hydroxyl's H", "neighbours_(and_how_many_O_each_metal_has)": "nearest O at 0.984 and 1.76 Å; its O has In at 2.04 Å (5 O), In at 2.16 Å (6 O)", "C_Q_MHz": {"r²SCAN": 0.231, "LAK": 0.23, "HSE06": 0.232}, "η": {"r²SCAN": 0.09, "LAK": 0.09, "HSE06": 0.09}}, {"nucleus": "¹⁷O of atom 87", "is": "a hydroxyl's O", "neighbours_(and_how_many_O_each_metal_has)": "In at 2.04 Å (5 O), In at 2.16 Å (6 O); H at 0.984 Å", "from_the_defect_Å": 0.98, "in_the_perfect_film": "In at 2.03 Å (5 O), In at 2.12 Å (6 O), In at 2.12 Å (5 O)", "moved_from_there_Å": 0.26, "in_the_perfect_film_in_r²SCAN": {"C_Q_MHz": 4.94, "η": 0.91}, "C_Q_MHz": {"r²SCAN": 5.99, "LAK": 5.76, "HSE06": 6.21}, "η": {"r²SCAN": 0.81, "LAK": 0.94, "HSE06": 0.76}}, {"nucleus": "¹¹⁵In of atom 23", "is": "a metal with a share of the trapped electrons", "neighbours": "O at 2.10, 2.25, 2.33 and 2.40 Å; nearest metal In at 2.82 Å", "from_the_defect_Å": 2.94, "in_the_perfect_film": "O at 2.07, 2.12, 2.13, 2.17 and 2.23 Å; nearest metal In at 3.20 Å", "moved_from_there_Å": 1.77, "s_electrons_gained_in_r²SCAN": 0.17, "in_the_perfect_film_in_r²SCAN": {"C_Q_MHz": 244, "η": 0.95}, "C_Q_MHz": {"r²SCAN": -288, "LAK": -298, "HSE06": -309}, "η": {"r²SCAN": 0.54, "LAK": 0.48, "HSE06": 0.51}}, {"nucleus": "¹¹⁵In of atom 17", "is": "a metal with a share of the trapped electrons", "neighbours": "O at 2.10, 2.16, 2.22 and 2.31 Å; nearest metal In at 2.82 Å", "from_the_defect_Å": 5.3, "in_the_perfect_film": "O at 2.03, 2.08, 2.12, 2.33 and 2.36 Å; nearest metal In at 3.28 Å", "moved_from_there_Å": 0.29, "s_electrons_gained_in_r²SCAN": 0.09, "in_the_perfect_film_in_r²SCAN": {"C_Q_MHz": -384, "η": 0.17}, "C_Q_MHz": {"r²SCAN": 379, "LAK": 383, "HSE06": 400}, "η": {"r²SCAN": 0.61, "LAK": 0.64, "HSE06": 0.62}}], "other_atoms_within_4_Å": {"columns": "the atom (and its neighbours), its distance from the defect in Å, C_Q in MHz in the perfect film in r²SCAN, the same here in r²SCAN, LAK and HSE06, and η here in r²SCAN", "rows": ["O 121 (In2Ga) 1.76 5.67 4.90 4.59 5.14 0.05", "In 16 (5 O) 2.55 179 132 130 137 0.97", "O 168 (In2GaZn) 2.67 -3.07 -3.07 -2.95 -3.19 0.86", "In 24 (6 O) 2.74 -74 82 81 87 0.93", "In 31 (5 O) 2.93 189 -193 -190 -203 0.90", "Ga 58 (4 O) 3.18 26.3 20.5 20.6 21.5 0.74", "O 131 (In2Ga) 3.22 6.03 5.76 5.35 6.05 0.51", "O 167 (In2Ga) 3.44 4.85 4.77 4.43 4.99 0.21", "O 94 (In2Ga) 3.47 4.86 4.71 4.34 4.92 0.96", "Ga 42 (4 O) 3.51 -11.6 -8.6 -8.7 -8.9 0.85", "O 84 (Ga3, was InGa2) 3.52 5.15 -2.48 -2.27 -2.63 0.92", "O 96 (In3, was In3Ga) 3.53 -2.95 -3.41 -3.14 -3.65 0.72", "O 90 (In3Zn) 3.61 3.34 3.64 3.45 3.78 0.17", "O 145 (In2Zn) 3.65 4.57 -4.04 -3.70 -4.35 0.95", "In 5 (5 O) 3.75 -341 -344 -341 -363 0.50", "O 147 (In2Ga) 3.91 4.85 4.97 4.58 5.20 0.73"]}, "run_times": ["r²SCAN ground state, with core levels and field gradients, in VASP, 2 runs (174 to 175 atoms): 588 to 734 s each on 16 vCPUs (AMD EPYC, Intel Xeon).", "LAK ground state, with core levels and field gradients, in VASP (175 atoms): 663 s on 16 vCPUs (Intel Xeon).", "HSE06 ground state, with core levels and field gradients, in VASP (175 atoms): 3,658 s on 16 vCPUs (AMD EPYC)."]}